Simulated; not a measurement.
{"formula": "C8H10Li4O13", "space_group": "C222_1", "property": "band gap", "method": {"name": "HSE06, without phonons or spin–orbit coupling, but for the values that name the coupling", "program": "dft"}, "notes": ["Coordinates of k are in the reciprocal axes of the conventional cell."], "values": {"band_gap_eV": 6.31, "gap_type": "indirect", "valence_top_at": "zone-boundary point k = (0.5, 0.5, 0)", "conduction_bottom_at": "zone-boundary point k = (0, 1, 0)", "least_direct_gap_eV": 6.44, "least_direct_gap_at": "zone-boundary point k = (0.5, 0.5, 0)", "band_gap_with_spin_orbit_eV": 6.31}, "structure": {"cell": {"a": 5.538, "b": 9.275, "c": 24.371}, "sites": [["Li", "8c", 0.1646, 0.2378, 0.3043], ["Li", "8c", 0.2562, 0.2124, 0.5327], ["H", "8c", 0.0342, 0.439, 0.9374], ["H", "8c", 0.1177, 0.4249, 0.231], ["H", "8c", 0.1358, 0.4636, 0.6638], ["H", "8c", 0.2333, 0.0911, 0.9207], ["H", "8c", 0.2796, 0.2586, 0.1619], ["C", "8c", 0.0003, 0.033, 0.6765], ["C", "8c", 0.0458, 0.0614, 0.4408], ["C", "8c", 0.1849, 0.0599, 0.1468], ["C", "8c", 0.1971, 0.0242, 0.0847], ["O", "4b", 0, 0.3618, 0.25], ["O", "8c", 0.039, 0.1669, 0.8223], ["O", "8c", 0.0626, 0.177, 0.4674], ["O", "8c", 0.125, 0.3893, 0.5599], ["O", "8c", 0.1278, 0.207, 0.1533], ["O", "8c", 0.1813, 0.0287, 0.3029], ["O", "8c", 0.2174, 0.0252, 0.5682]], "relaxed_in": "r²SCAN+rVV10", "starting_structure": "a measured one from the Crystallography Open Database"}, "ground_state": {"method": "r²SCAN+rVV10", "program": "dft", "energy_above_hull_meV_per_atom": 118, "band_gap_eV": 4.98, "magnetic_order": "none"}, "notes_on_the_results": {"notes": ["Spin–orbit coupling doesn't change the gap in r²SCAN on this structure, and so is taken not to change HSE06's."], "on_the_method": {"known_error": "In our tests on 19 crystals other than halides to which it gave over 6 eV, HSE06 missed the measured gap, mostly an edge of absorption, by 0.65 eV on average, and was usually too narrow."}}, "run_times": {"this_property": ["HSE06 single point with band energies (70 atoms, 12 k-points, bands at 4 k-points): 70 s on 16 vCPUs (AMD EPYC).", "r²SCAN single point, 2 runs (70 atoms): 13 s (21 k-points) and 27 s (60 k-points) on 16 vCPUs (AMD EPYC).", "r²SCAN single point with band energies, 2 runs (70 atoms, 21 k-points): 23 s (bands at 26 k-points) and 40 s (bands at 47 k-points) on 16 vCPUs (AMD EPYC).", "r²SCAN+SOC single point with band energies (70 atoms, 21 k-points, with a search for the band edges over many further k-points): 2.4 min on 16 vCPUs (AMD EPYC).", "Together these used 84 vCPU-minutes.", "Of these, the runs added for a study of the band edges with spin–orbit coupling (methods run: r²SCAN, r²SCAN+SOC) used 66 vCPU-minutes.", "A calculation may also rest on runs that weren't added for it."]}}